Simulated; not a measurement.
{"formula": "CsAlP2SeS6", "space_group": "C2", "property": "effective masses", "method": {"name": "r²SCAN+rVV10 without spin–orbit coupling or phonons, as the bare bands' conductivity masses, averaged over each edge's carriers at 300 K", "program": "The DFT code and BoltzTraP2 26.3.1", "known_error": "In our tests against HSE06 with spin–orbit coupling, r²SCAN's mean masses were 8% off for the electrons of 12 semiconductors and 13% off for the holes of nine, which were mostly too light."}, "notes": ["A carrier's mass is the harmonic mean over directions.", "The distance to the next band is the least at one k-point, among the states within 0.1 eV of the edge.", "Coordinates of k are in the reciprocal axes of the conventional cell.", "The remaining notes are on the crystal's structure and ground state.", "The gap in r²SCAN+rVV10 is typically 20 to 30% too narrow, by our tests."], "values": {"electron_mass_mₑ": 1.5, "electron_masses_by_direction_mₑ": {"at 10° from the normal to the bc plane": 0.88, "along b": 1.9, "at 10° from c": 3.2}, "electron_density_of_states_mass_mₑ": 4.3, "effective_density_of_conduction_states_at_300_K_per_cm3": 2.2e+20, "conduction_bottom_at": "near k = (0.23, 0.57, −0.25)", "distance_to_the_next_conduction_band_eV": 0.18, "hole_mass_mₑ": 2.6, "hole_masses_by_direction_mₑ": {"at 10° from the normal to the ab plane": 2.5, "at 10° from a": 2.6, "along b": 2.7}, "hole_density_of_states_mass_mₑ": 3.8, "effective_density_of_valence_states_at_300_K_per_cm3": 1.9e+20, "valence_top_at": "near k = (0, 0.4, 0)", "distance_to_the_next_valence_band_eV": 0.11}, "structure": {"cell": {"a": 8.739, "b": 9.493, "c": 6.872, "beta": 96.87}, "sites": [["Cs", "2a", 0, 0, 0], ["Al", "2b", 0, 0.6027, 0.5], ["P", "4c", 0.2052, 0.2526, 0.5755], ["Se", "2b", 0, 0.1043, 0.5], ["S", "4c", 0.1402, 0.4276, 0.7115], ["S", "4c", 0.1554, 0.6315, 0.2344], ["S", "4c", 0.1803, 0.7755, 0.6613]], "relaxed_in": "r²SCAN+rVV10", "starting_structure": "a calculated one from the Open Quantum Materials Database"}, "ground_state": {"method": "r²SCAN+rVV10", "program": "dft", "energy_above_hull_meV_per_atom": 0, "magnetic_order": "none"}, "run_times": {"this_property": ["r²SCAN+rVV10 single point with band energies, 6 runs (11 atoms, 36 k-points): from 6 s (bands at 56 k-points) to 25 s (bands at 320 k-points) on 16 vCPUs, summing to 78 s.", "r²SCAN+rVV10 single point with band energies (11 atoms, 36 k-points, bands at 2 k-points): 8 s on 4 vCPUs (AMD EPYC).", "BoltzTraP2, band interpolation and Boltzmann transport (11 atoms, 6 bands, 612 irreducible k-points): 21 s on 4 vCPUs (Intel Xeon).", "Together these used 23 vCPU-minutes."]}}